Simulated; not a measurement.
{"formula": "Y6IrO12", "space_group": "R-3", "property": "band gap and magnetic moments under pressure", "method": {"name": "r²SCAN, from cells of slightly less and more volume with the shape and atoms relaxed, at 0 K", "program": "dft", "known_error": "In our tests of r²SCAN on nine mostly stiff crystals without moments, the gap's dE/d ln V was on average 1.0 eV from the measured one and its dE/dP 7 meV per GPa, though a soft crystal's error per GPa can be many times that, and those tests say nothing of a magnet's slopes."}, "notes": ["The slopes leave out spin–orbit coupling, which can change them.", "The remaining notes are on the crystal's structure and ground state.", "With spin–orbit coupling a gap in r²SCAN is usually too narrow, so it needn't be nearer the real one than the gap without.", "The magnetic orders were compared without spin–orbit coupling, which is strong on Ir, and can change which is lowest.", "r²SCAN can choose the wrong magnetic order, or give one to a crystal that really has none."], "caution": "Some of these results are doubtful; see the notes after them.", "structure": {"cell": {"a": 9.756, "c": 9.324}, "sites": [["Y", "18f", 0.0427, 0.2547, 0.6443], ["Ir", "3a", 0, 0, 0], ["O", "18f", 0.0325, 0.2241, 0.401], ["O", "18f", 0.0413, 0.1859, 0.8892]], "relaxed_in": "r²SCAN", "starting_structure": "a calculated one from the Alexandria database"}, "values": {"gap_slope_with_pressure_meV_per_GPa": -2.4, "gap_slope_with_log_volume_eV": 0.37, "least_direct_gap_slope_with_log_volume_eV": 0.45, "log_moment_slope_with_log_volume": 0.08, "hydrostatic_bulk_modulus_GPa": 155}, "ground_state": {"method": "r²SCAN", "program": "dft", "energy_above_hull_meV_per_atom": 0, "band_gap_eV": 1.07, "band_gap_with_spin_orbit_eV": 0.9, "magnetic_order": "antiferromagnetic"}, "notes_on_the_results": {"notes": ["With 2% less and more volume (steps of 0.02 in ln V), and the shape and atoms relaxed, in the same magnetic order, the pressure changes by +3.25 and −2.97 GPa, which is a bulk modulus of 155 GPa. Each 1% of volume changes a by 0.33% and c by 0.35%.", "The r²SCAN gap changes by −8 meV when squeezed and by +7 meV when stretched, so dE/d ln V is 0.37 eV and dE/dP is −2.4 meV per GPa.", "The least direct gap changes by −9 meV when squeezed and by +9 meV when stretched, so its dE/d ln V is 0.45 eV and its dE/dP is −2.9 meV per GPa.", "The integral of the spin density's size, which is 0.16 μB per atom, changes by −0.15% when squeezed and by +0.15% when stretched, so d ln m/d ln V is 0.08.", "A slope of under 1 eV in the volume is within the method's error, so even its sign is unsure.", "The remaining notes are on the crystal's structure and ground state.", "The ground state's band edges weren't searched for again with spin–orbit coupling, so its gap with that may be too wide.", "Without a U, the gap in r²SCAN of a compound with moments on an open d shell can be several times too narrow."]}, "run_times": {"this_property": ["r²SCAN relaxation in a fixed cell, 9 runs (38 atoms, 100 k-points, spin-polarised): from 2.4 min (2 steps) to 6.8 min (6 steps) on 16 vCPUs, summing to 39 min.", "r²SCAN single point with band energies, 3 runs (38 atoms, 100 k-points, bands at 62 k-points, spin-polarised): 66 to 80 s each on 16 vCPUs (AMD EPYC), summing to 3.7 min.", "Together these used 11 vCPU-hours."]}}